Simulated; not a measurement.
{"formula": "Ca3Fe2Re2O12", "space_group": "P1", "property": "orbital make-up of the electronic states", "method": {"name": "r²SCAN+U (U = 2.5 eV on Fe), with Löwdin's projections of the states", "program": "our DFT code", "known_error": "In our tests on eleven compounds of Cr to Ni, VASP's U, which acts on other orbitals than our DFT code's, gave the d states 1 to 9 points more of the valence edge, in one made the lowest empty state another band's, and moved the d states' centre up by up to 0.4 eV and the anion's p down by up to 0.6 in the five where those were compared, while another choice of orbitals often changes a share by 10 to 60% of itself."}, "notes": ["Our DFT code projects the states on free atoms' orbitals, made orthogonal by Löwdin's method, and our own script averages over energy, so counts and shares are approximate.", "A shell's centre is the mean energy of the middle 80% of its filled states, over all its element's atoms, and its marks are the means around their 10% and 90% points. Its count includes its share of the bonds, so a formally empty shell has one too.", "What a shell has below the lowest energy that is counted, as in the 2s bands of N, O and F, is left out, so its count can be short.", "Energies are from the valence-band top, and states are counted down to −12 eV. A shell may have gaps between its marks, so its centre is a mean and needn't be a level. Weight in a distant band can pull a mark far out, and the centre too.", "The U lowers the filled states of the shell that it acts on and raises the empty ones, so these figures depend on its size.", "The shares of the highest filled and the lowest empty state are means over any states that are degenerate with them. Those within 0.3 eV can differ, since a flatter band nearby can outweigh that state.", "The rest of the states lies in shells that aren't named, such as most elements' outer s, or in no orbital, as between the atoms. Most metals' empty p shells aren't projected on, so their neighbours' counts and shares take in part of that weight.", "The empty d shell of Ca is projected on for the shares, and not for the counts.", "The d shell of Ca is wide enough to take in part of the neighbours' states, so its weight in the filled states can be too high.", "These states are calculated without spin–orbit coupling, which would split Re 5d.", "The remaining notes are on the crystal's structure and ground state.", "In our tests on oxides, the gap in r²SCAN with a U missed measured ones by 0.5 eV on average, and was about as often too wide as too narrow.", "With spin–orbit coupling a gap in r²SCAN+U is usually too narrow, so it needn't be nearer the real one than the gap without.", "r²SCAN+U can choose the wrong magnetic order, or give one to a crystal that really has none."], "caution": "The crystal's structure or ground state is in some doubt; see the notes after the results.", "values": {"filled_shells": {"Fe 3d": {"electrons_per_atom": 6.0, "centre_eV": -4.19, "lower_mark_eV": -6.9, "upper_mark_eV": -0.7}, "Re 5d": {"electrons_per_atom": 3.9, "centre_eV": -6.71, "lower_mark_eV": -7.7, "upper_mark_eV": -4.2}, "O 2p": {"electrons_per_atom": 5.0, "centre_eV": -4.19, "lower_mark_eV": -7.2, "upper_mark_eV": -2.2}}, "shares_within_0.3_eV_of_the_valence_band_top_percent": {"Fe 3d": 69, "O 2p": 17, "Re 5d": 11, "Ca 3d": 1, "the rest": 1}, "shares_within_0.3_eV_of_the_conduction_band_bottom_percent": {"Re 5d": 52, "O 2p": 33, "Fe 3d": 7, "Ca 3d": 3, "the rest": 5}, "shares_of_the_highest_filled_state_percent": {"Fe 3d": 73, "O 2p": 18, "Re 5d": 7, "Ca 3d": 1, "the rest": 1}, "shares_of_the_lowest_empty_state_percent": {"Re 5d": 53, "O 2p": 30, "Fe 3d": 9, "Ca 3d": 3, "the rest": 5}}, "structure": {"cell": {"a": 5.359, "b": 5.487, "c": 7.716, "alpha": 90.3, "beta": 90.22, "gamma": 89.65}, "sites": [["Ca", "1a", 0, 0, 0], ["Ca", "1a", 0.0168, 0.1062, 0.5056], ["Ca", "1a", 0.5246, 0.4927, 0.0032], ["Fe", "1a", 0.0106, 0.5503, 0.7468], ["Fe", "1a", 0.5156, 0.0365, 0.2551], ["Re", "1a", 0.0179, 0.5549, 0.258], ["Re", "1a", 0.5048, 0.0424, 0.7442], ["O", "1a", 0.1013, 0.5724, 0.013], ["O", "1a", 0.1836, 0.8486, 0.2885], ["O", "1a", 0.2111, 0.8614, 0.7162], ["O", "1a", 0.2907, 0.3538, 0.2848], ["O", "1a", 0.315, 0.3198, 0.7102], ["O", "1a", 0.428, 0.0743, 0.9892], ["O", "1a", 0.5913, 0.0197, 0.5158], ["O", "1a", 0.6973, 0.7728, 0.8056], ["O", "1a", 0.732, 0.7502, 0.195], ["O", "1a", 0.7956, 0.2444, 0.7912], ["O", "1a", 0.818, 0.2761, 0.207], ["O", "1a", 0.9359, 0.5367, 0.4855]], "relaxed_in": "r²SCAN+U (U = 2.5 eV on Fe)", "starting_structure": "a calculated one from the Materials Project"}, "ground_state": {"method": "r²SCAN+U", "program": "our DFT code", "energy_above_hull_meV_per_atom": 29, "magnetic_order": "antiferromagnetic"}, "notes_on_the_results": {"notes": ["The remaining notes are on the crystal's structure and ground state.", "The electrons with a U may settle in several states, and this is the lowest that a search found in this cell.", "The ground state's band edges weren't searched for again with spin–orbit coupling, so its gap with that may be too wide."]}, "run_times": {"this_property": ["Our DFT code, r²SCAN+U single point with density of states, 2 runs (38 atoms, 96 k-points, 490-point k-mesh for the density of states, spin-polarised): 13 to 17 min each on 16 vCPUs (Intel Xeon).", "Of these, the runs added for the analysis of the shells (methods run: r²SCAN+U) used 3.5 vCPU-hours.", "Of these, the runs added for the analysis of the band edges (methods run: r²SCAN+U) used 4.5 vCPU-hours.", "A calculation may also rest on runs that weren't added for it."]}}